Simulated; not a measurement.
{"formula": "PtAu14In", "space_group": "Amm2", "property": "Mössbauer parameters", "of": {"nucleus": "197Au"}, "method": {"name": "r²SCAN", "program": "dft", "known_error": "Those of linear gold(I) were 11 to 38% too small, and those of square-planar gold(III) up to 1.9 mm/s off, most of all where the measured one is near zero."}, "notes": ["Spin–orbit coupling is left out, which can move the gradients at and beside Pt, Au and In. In our tests it moved some heavy elements' by next to nothing, and Bi's in Bi₂Se₃ by over half.", "Where the asymmetry is near 1, the signs and Vzz's axis say little."], "caution": "Some of these results are doubtful; see the notes after them.", "values": {"sites": {"Au1": {"isomer_shift_mm_per_s": null, "quadrupole_splitting_mm_per_s": 0.34, "Vzz_1e21_V_per_m2": 3.25, "asymmetry": 0.03, "Vzz_axis": "along a"}, "Au2": {"isomer_shift_mm_per_s": null, "quadrupole_splitting_mm_per_s": 0.19, "Vzz_1e21_V_per_m2": 1.64, "asymmetry": 0.63, "Vzz_axis": "along a"}, "Au3": {"isomer_shift_mm_per_s": null, "quadrupole_splitting_mm_per_s": -0.28, "Vzz_1e21_V_per_m2": -2.6, "asymmetry": 0.37, "Vzz_axis": "at 89° to its shortest bond (to Au)"}, "Au4": {"isomer_shift_mm_per_s": null, "quadrupole_splitting_mm_per_s": 0.59, "Vzz_1e21_V_per_m2": 5.52, "asymmetry": 0.01, "Vzz_axis": "along its bonds to Au and In"}, "Au5": {"isomer_shift_mm_per_s": null, "quadrupole_splitting_mm_per_s": -1.35, "Vzz_1e21_V_per_m2": -11.2, "asymmetry": 0.93, "Vzz_axis": "at 42° to its shortest bond (to Au)"}, "Au6": {"isomer_shift_mm_per_s": null, "quadrupole_splitting_mm_per_s": 0.24, "Vzz_1e21_V_per_m2": 2.16, "asymmetry": 0.38, "Vzz_axis": "along a"}, "Au7": {"isomer_shift_mm_per_s": null, "quadrupole_splitting_mm_per_s": 0.72, "Vzz_1e21_V_per_m2": 5.9, "asymmetry": 0.97, "Vzz_axis": "towards a neighbouring In"}}}, "structure": {"cell": {"a": 9.699, "b": 5.744, "c": 10.085}, "sites": [["Pt", "2a", 0, 0, 0], ["Au", "2b", 0.5, 0, 0.1641], ["Au", "2b", 0.5, 0, 0.6638], ["Au", "4c", 0.2491, 0, 0.8316], ["Au", "4c", 0.2528, 0, 0.3307], ["Au", "4d", 0, 0.2486, 0.2501], ["Au", "4e", 0.5, 0.2502, 0.4145], ["Au", "8f", 0.249, 0.2493, 0.0807], ["In", "2a", 0, 0, 0.4989]], "relaxed_in": "r²SCAN", "starting_structure": "a calculated one from the Alexandria database"}, "ground_state": {"method": "r²SCAN", "program": "dft", "energy_above_hull_meV_per_atom": 32, "magnetic_order": "none"}, "notes_on_the_results": {"notes": ["The parameters are for atoms at rest. Velocities are for the γ ray of 77.3 keV. The splitting has the sign of eQVzz, for the ground level's tabulated quadrupole moment Q of +547 mb (Stone, IAEA, INDC(NDS)-0833, 2021). A site's number counts its element's sites in the structure's order.", "At Au1 the isomer shift comes out as −0.53 mm/s.", "At Au1, a coarser mesh of k-points changes the quadrupole splitting by 0.03 mm/s.", "At Au2 the isomer shift comes out as −0.99 mm/s.", "At Au2, a coarser mesh of k-points changes the quadrupole splitting by 0.03 mm/s.", "At Au3 the isomer shift comes out as −1.09 mm/s.", "At Au3, a coarser mesh of k-points changes the quadrupole splitting by 0.06 mm/s.", "At Au4 the isomer shift comes out as −0.66 mm/s.", "At Au4, a coarser mesh of k-points changes the quadrupole splitting by 0.05 mm/s.", "At Au5 the isomer shift comes out as −0.27 mm/s.", "At Au6 the isomer shift comes out as −0.92 mm/s.", "At Au6, a coarser mesh of k-points changes the quadrupole splitting by 0.05 mm/s.", "At Au7 the isomer shift comes out as −0.63 mm/s.", "At Au7, a coarser mesh of k-points changes the quadrupole splitting by 0.05 mm/s.", "By Löwdin's projections in the DFT code, Au4's d orbitals hold 9.76 electrons, and dxy + dx²−y² − (dxz + dyz)/2 − dz² is +0.01, with z along the axis of Vzz; Au5's d orbitals hold 9.73 electrons, and dxy + dx²−y² − (dxz + dyz)/2 − dz² is +0.01, with z along the axis of Vzz; Au7's d orbitals hold 9.76 electrons, and dxy + dx²−y² − (dxz + dyz)/2 − dz² is +0.02, with z along the axis of Vzz. These counts move charge from anions to cations, so they compare only between sites with like neighbours, and to about 0.03 electron. A positive imbalance makes Vzz more positive, but uneven p orbitals, which aren't counted, often outweigh it.", "The isomer shift is against a source in Pt, from the density at the nucleus by a straight line that is fitted to the measured shifts of 12 sites. It misses those by nearly a fifth of their range, so the shift isn't given as a value."]}, "run_times": {"this_property": ["r²SCAN single point with electric field gradients (16 atoms, 847 k-points): 86 s on 16 vCPUs (Intel Xeon).", "r²SCAN single point with electric field gradients on a coarser k-mesh as a check (16 atoms, 320 k-points): 90 s on 4 vCPUs (Intel Xeon).", "r²SCAN single point (16 atoms, 768 k-points): 2.4 min on 16 vCPUs (Intel Xeon).", "Together these used 67 vCPU-minutes."]}}